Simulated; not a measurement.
{"formula": "Mg14CdZnO16", "space_group": "P4/mmm", "property": "relaxed structure and formation energy", "method": {"name": "r²SCAN", "program": "dft", "known_error": "On oxides and halides in our tests, it missed measured formation enthalpies by 0.07 eV per atom and volumes by 1% on average. Its competing phases and elements may have used any of our builds. Put on one zero, their energies agreed within 0.13 meV per atom in nine of ten, but about one magnetic run in fifty ended in another state."}, "notes": ["A learned potential took the relaxation's first steps, and DFT finished it. No distortion of lower symmetry was looked for, except any that an order of spins or orbitals brings, so the crystal may be unstable against one.", "The hull is built from a list of measured and predicted phases of these elements, in the same method. Most of those were relaxed by a learned potential and then loosely by DFT, which in a few left the potential's cell as it was.", "A label such as Mg1 counts that element's sites, in the structure's order.", "The formation energy is relative to hcp Mg, hcp Cd, hcp Zn and O₂ molecules.", "The relaxed crystal is itself among the listed phases, one from the Materials Project.", "The gap in r²SCAN is typically 20 to 30% too narrow, by our tests."], "caution": "Some of these results are doubtful; see the notes after them.", "structure": {"cell": {"a": 8.503, "c": 4.259}, "sites": [["Mg", "2e", 0, 0.5, 0.5], ["Mg", "4k", 0.2526, 0.2526, 0.5], ["Mg", "4l", 0.2554, 0, 0], ["Mg", "4n", 0.2507, 0.5, 0], ["Cd", "1b", 0, 0, 0.5], ["Zn", "1d", 0.5, 0.5, 0.5], ["O", "1a", 0, 0, 0], ["O", "1c", 0.5, 0.5, 0], ["O", "2f", 0, 0.5, 0], ["O", "4j", 0.2499, 0.2499, 0], ["O", "4m", 0.265, 0, 0.5], ["O", "4o", 0.2495, 0.5, 0.5]], "relaxed_in": "r²SCAN", "before_relaxation": {"source": "a calculated one from the Materials Project", "space_group": "P4/mmm", "cell": {"a": 8.611, "c": 4.315}, "sites": [["Mg", "2e", 0, 0.5, 0.5], ["Mg", "4k", 0.2526, 0.2526, 0.5], ["Mg", "4l", 0.2556, 0, 0], ["Mg", "4n", 0.2504, 0.5, 0], ["Cd", "1b", 0, 0, 0.5], ["Zn", "1d", 0.5, 0.5, 0.5], ["O", "1a", 0, 0, 0], ["O", "1c", 0.5, 0.5, 0], ["O", "2f", 0, 0.5, 0], ["O", "4j", 0.2497, 0.2497, 0], ["O", "4m", 0.2655, 0, 0.5], ["O", "4o", 0.2489, 0.5, 0.5]]}}, "values": {"formation_energy_eV_per_atom": -2.745, "energy_above_hull_meV_per_atom": 37, "cohesive_energy_eV_per_atom": 4.99, "band_gap_eV": 3.64, "density_g_per_cm3": 4.17, "volume_Å3_per_atom": 9.62, "magnetic_order": "none", "dimensions_of_bonding": 3, "is_polar": false, "nearest_neighbours_Å": {"Mg–O": 2.0, "Cd–O": 2.13, "Zn–O": 2.13}, "neighbours": {"Mg1": "6 O (2 at 2.00, 2 at 2.12 and 2 at 2.13 Å) [MgO₆ octahedron]", "Mg2, Mg3 and Mg4": "6 O at 2.08 to 2.17 Å [MgO₆ octahedron, angles 86 to 96°]", "Cd": "6 O (2 at 2.13 and 4 at 2.25 Å) [CdO₆ octahedron]", "Zn": "6 O at 2.13 Å [ZnO₆ octahedron]", "O1": "2 Cd at 2.13 Å and 4 Mg at 2.17 Å", "O2": "4 Mg at 2.12 Å and 2 Zn at 2.13 Å", "O3 and O4": "6 Mg at 2.08 to 2.13 Å", "O5": "5 Mg (1 at 2.00, 2 at 2.13 and 2 at 2.15 Å) and 1 Cd at 2.25 Å", "O6": "5 Mg (2 at 2.10, 1 at 2.12 and 2 at 2.13 Å) and 1 Zn at 2.13 Å"}, "shortest_distances_of_other_pairs_Å": {"Mg–Zn": 2.97, "Mg–Mg": 2.98, "Mg–Cd": 3.04}, "lowest_mixture_of_other_formulas": [{"formula": "MgO", "space_group": "Fm-3m", "share_of_atoms": 0.875, "formation_energy_eV_per_atom": -2.973, "structure_is_from": "the Materials Project"}, {"formula": "CdO", "space_group": "Fm-3m", "share_of_atoms": 0.062, "formation_energy_eV_per_atom": -1.257, "structure_is_from": "the Materials Project"}, {"formula": "ZnO", "space_group": "P6_3mc", "share_of_atoms": 0.062, "formation_energy_eV_per_atom": -1.636, "structure_is_from": "the Materials Project"}], "energy_above_that_mixture_meV_per_atom": 37}, "notes_on_the_results": {"notes": ["Through its 6 O, each Mg shares edges with 10 to 12 Mg, 0 to 2 Cd and 0 to 2 Zn, and corners with 2 to 6 Mg (Mg–O–Mg 174 to 180°), 0 to 2 Cd and 0 to 2 Zn. Through its 6 O, Cd shares edges with 12 Mg, and corners with 4 Mg and 2 Cd (Cd–O–Cd 180°). Through its 6 O, Zn shares edges with 12 Mg, and corners with 4 Mg and 2 Zn (Zn–O–Zn 180°).", "Another structure of this formula, one from the Materials Project in space group Pmmm, lies 1 meV per atom above the crystal, which counts as a tie, and has nearly the same volume.", "No moments survive from a start with parallel spins.", "Whether the band gap is direct is left open, since the calculated cell is nearly 16 copies of a smaller one, whose bands it folds together."]}, "run_times": {"relaxation_and_ground_state": ["The learned potential PET-MAD, first guess at the structure, which DFT may not use (32 atoms): 11 s on 4 vCPUs (AMD EPYC).", "r²SCAN single point, 2 runs (32 atoms): 21 s (108 k-points) and 24 s (32 k-points, spin-polarised) on 4 vCPUs (AMD EPYC).", "r²SCAN relaxation (32 atoms, 32 k-points, 4 steps): 11 s on 16 vCPUs (AMD EPYC).", "r²SCAN single point with band energies (32 atoms, 32 k-points, bands at 36 k-points): 9 s on 16 vCPUs (AMD EPYC).", "r²SCAN single point with band energies, 2 runs (32 atoms, 32 k-points): 14 s (bands at 9 k-points) and 15 s (bands at 15 k-points) on 4 vCPUs (AMD EPYC).", "Together these used 11 vCPU-minutes."]}}